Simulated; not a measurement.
{"formula": "Mn2RhCu", "space_group": "Pmm2", "property": "electric field gradients and quadrupole couplings", "method": {"name": "r²SCAN", "program": "dft", "known_error": "In our tests on 74 crystals, none a known magnet or with a U, 83 quadrupole couplings lay typically 10% from the measured ones, but small ones can be far off, and in four salts with nearly degenerate d orbitals Fe's Mössbauer splittings were mostly 1.6 to 3 times too large."}, "notes": ["The gradients are for atoms at rest. Vzz is the tensor's principal value of largest size. A coupling is the size of eQVzz/h, for the isotope's tabulated quadrupole moment Q (Stone, IAEA, INDC(NDS)-0833, 2021). A site's number counts its element's sites in the structure's order.", "The gradients are those of the magnetic state, whose order, uneven filling of the orbitals or slight distortion can give a site a gradient or an asymmetry that the structure's symmetry forbids. Where it makes a site's atoms differ, the largest is given. An NQR line leaves out the hyperfine field of that order, which would split it.", "The remaining notes are on the crystal's structure and ground state.", "r²SCAN can give a metal moments that are too large, or that the real one lacks, and can choose the wrong order.", "r²SCAN's large moments on Mn made several metals' volumes over 5% too large in our tests."], "caution": "Some of these results are doubtful; see the notes after them.", "structure": {"cell": {"a": 2.896, "b": 3.494, "c": 5.329}, "sites": [["Mn", "1a", 0, 0, 0], ["Mn", "1d", 0.5, 0.5, 0.2695], ["Rh", "1a", 0, 0, 0.5163], ["Cu", "1d", 0.5, 0.5, 0.7676]], "relaxed_in": "r²SCAN", "starting_structure": "a calculated one from the Alexandria database"}, "values": {"sites": {"Mn1": {"Vzz_1e21_V_per_m2": -1.73, "asymmetry": 0.51, "isotope": "55Mn", "quadrupole_coupling_size_MHz": 13.8, "highest_NQR_line_MHz": 3.95}, "Mn2": {"Vzz_1e21_V_per_m2": -1.23, "asymmetry": 0.5, "isotope": "55Mn", "quadrupole_coupling_size_MHz": 9.85, "highest_NQR_line_MHz": 2.83}, "Rh": {"Vzz_1e21_V_per_m2": -4.19, "asymmetry": 0.05}, "Cu": {"Vzz_1e21_V_per_m2": 1.17, "asymmetry": 0.62, "Vzz_axis": "along c (towards a neighbouring Mn)", "isotope": "63Cu", "quadrupole_coupling_size_MHz": 6.21, "highest_NQR_line_MHz": 3.3}}}, "ground_state": {"method": "r²SCAN", "program": "dft", "energy_above_hull_meV_per_atom": 119, "magnetic_order": "ferrimagnetic"}, "notes_on_the_results": {"notes": ["By Löwdin's projections, Cu's d orbitals hold 9.73 electrons, and dxy + dx²−y² − (dxz + dyz)/2 − dz² is +0.02, with z along the axis of Vzz. These counts move charge from anions to cations, so they compare only between sites with like neighbours, and to about 0.03 electron. A positive imbalance makes Vzz more positive, but uneven p orbitals, which aren't counted, often outweigh it.", "At Mn1, Mn2 and Rh, a coarser mesh of k-points may change the gradient by up to a quarter, or by 0.04 × 10²¹ V/m² where it is small.", "The remaining notes are on the crystal's structure and ground state.", "The crystal lies 119 meV per atom above another structure of this formula, one from our own calculations in space group I4/mmm.", "Its opposed Mn moments are equal, as in an antiferromagnet, and it counts as ferrimagnetic only because no symmetry relates their sites."]}, "run_times": {"this_property": ["r²SCAN single point with electric field gradients, 2 runs (4 atoms, spin-polarised): 50 s (7,040 k-points) and 1.8 min (18,480 k-points) on 16 vCPUs (AMD EPYC).", "r²SCAN single point (4 atoms, 3,744 k-points, spin-polarised): 34 s on 16 vCPUs (AMD EPYC).", "Together these used 51 vCPU-minutes."]}}